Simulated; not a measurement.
{"formula": "YAuGa6", "space_group": "P4/mmm", "property": "optical response and colour of a metal", "method": {"name": "r²SCAN", "program": "dft", "known_error": "In our tests on 21 metals, its reflectance near 633 nm missed the measured one by 4 percentage points in the median, but by 19 to 28 in copper, TiN and AuAl₂, and in an earlier test by 38 in VN."}, "notes": ["The spectrum is that of independent particles, without local fields or spin–orbit coupling. The free electrons' damping isn't calculated, but taken as 0.1 eV. The transitions between bands are smeared by 0.1 eV, and their lifetimes, which would smooth peaks and dips, are left out.", "A reflectance is a flat surface's at normal incidence, and the colour is that of its mirror reflection in daylight. They and ε are means over polarisations. The film is free-standing and has that mean ε, and the sunlight is AM1.5G. The sphere is far smaller than the wavelength, and a value for a range is a mean over photon energy. The dip is the lowest clear local minimum from 390 to 750 nm, and its place is only rough.", "The lowest plasmon is taken as the first energy at which ε₁ rises through zero with an ε₂ under 2, or under 5 if that zero is sharp. The strongest peak of energy loss can lie far higher. Over 8 eV ε₁ often grazes zero, so the plasmon can be many eV wide, and another zero could have counted. Its energy hasn't been tested against measurement."], "values": {"unscreened_plasma_energy_of_free_electrons_eV": 4.68, "least_unscreened_plasma_energy_over_polarisations_eV": 3.41, "polarisation_of_plasmon_and_onset": "across c", "lowest_plasmon_eV": 13.75, "interband_onset_eV": null, "reflectance_percent": {"450 nm": 64, "550 nm": 61, "633 nm": 63, "650 nm": 63}, "permittivity_at_633_nm": {"ε1": -4.8, "ε2": 27}, "dip_in_reflectance": {"wavelength_nm": 560, "reflectance_percent": 61}, "interband_ε2": {"0.5 eV": 149, "0.75 eV": 86, "1 eV": 45, "1.25 eV": 32, "1.5 eV": 30, "2 eV": 27, "3 eV": 21, "5 eV": 5.4}, "plasmonic_quality_−ε1/ε2_at_633_nm": 0.18, "colour_CIELAB": {"L*": 83, "a*": 1, "b*": -2, "C*": 2}, "sunlight_absorbed_by_an_opaque_piece_percent": 32, "daylight_through_a_10_nm_film_percent": 15, "width_of_hyperbolic_range_eV": 0.0, "absorption_of_a_small_sphere_in_water_um2_per_um3": {"400 to 700 nm": 10, "700 to 1350 nm": 3.5}, "mean_interband_ε2_from_800_to_2500_nm": 61}, "structure": {"cell": {"a": 4.463, "c": 7.675}, "sites": [["Y", "1a", 0, 0, 0], ["Au", "1b", 0, 0, 0.5], ["Ga", "2h", 0.5, 0.5, 0.1551], ["Ga", "4i", 0, 0.5, 0.3195]], "relaxed_in": "r²SCAN", "starting_structure": "a calculated one from the Alexandria database"}, "ground_state": {"method": "r²SCAN", "program": "dft", "energy_above_hull_meV_per_atom": 48, "magnetic_order": "none"}, "notes_on_the_results": {"notes": ["The free electrons' plasma energy is 4.68 eV (5.2 across c and 3.4 along c). The plasmon is given for light polarised across c, where the crystal conducts best. With the transitions between bands, the lowest plasmon lies at 13.75 eV, where that polarisation's ε₁ rises through zero and ε₂, with the free electrons' part, is 0.41.", "For light polarised across c, the ε₂ of the transitions between bands is already over 1 at 0.3 eV, the lowest energy that is looked at, so no onset is given. A clear window, in which it stays under 1 just above the plasmon, is looked for only where the plasmon lies under 5 eV.", "At 633 nm, by axis, ε is −8.8 + 25i across c and 3.3 + 31i along c. Depending on the polarisation, it reflects 64% across c and 59% along c, a contrast of 5 points.", "The absorption of a small sphere of it in water has no strong, clear peak between 0.5 and 5 eV, but rises to 73 μm² per μm³ by 5 eV. The sphere's plasmon needs ε₁ near −3.5 and a small ε₂.", "From 0.51 eV to 2.16 eV, ε₁ is negative for one polarisation and positive for another. But to count as hyperbolic it has to be larger in size than ε₂ in both, and no such range is 0.05 eV wide. Within that stretch it comes nearest at 1.18 eV, where ε is −37 + 35i across c and 13 + 35i along c."]}, "run_times": {"this_property": ["r²SCAN single point with independent-particle optics (8 atoms, 384 k-points, 192-point k-mesh for the optics, 105 bands, k·p interpolation between the k-points): 62 s on 4 vCPUs (AMD EPYC)."]}}